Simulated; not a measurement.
{"formula": "SiC", "space_group": "R3m", "property": "relaxed structure and formation energy", "method": {"name": "r²SCAN", "program": "dft", "known_error": "On alloys and other crystals with few anions or none in our tests, it missed measured formation enthalpies by 0.05 eV per atom and volumes by 1.5% on average. Its competing phases and elements may have used one too. Put on one zero, their energies agreed within 0.13 meV per atom in nine of ten, but about one magnetic run in fifty ended in another state."}, "notes": ["A learned potential took the relaxation's first steps, and DFT finished it. No distortion of lower symmetry was looked for, except any that an order of spins or orbitals brings, so the crystal may be unstable against one.", "The hull is built from a list of measured and predicted phases of these elements, in the same method. Most of those were relaxed by a learned potential and then loosely by DFT, which in a few left the potential's cell as it was.", "A label such as Si1 counts that element's sites, in the structure's order.", "The formation energy is relative to diamond Si and graphite.", "The list of phases keeps few compounds that are far from stable, so others may well be bound, and the lowest mixture would then be lower.", "The relaxed crystal is itself among the listed phases, one from the Materials Project.", "The gap in r²SCAN is typically 20 to 30% too narrow, by our tests."], "caution": "Some of these results are doubtful; see the notes after them.", "structure": {"cell": {"a": 3.078, "c": 128.413}, "sites": [["Si", "3a", 0, 0, 0], ["Si", "3a", 0, 0, 0.0392], ["Si", "3a", 0, 0, 0.0785], ["Si", "3a", 0, 0, 0.1569], ["Si", "3a", 0, 0, 0.1961], ["Si", "3a", 0, 0, 0.2745], ["Si", "3a", 0, 0, 0.3137], ["Si", "3a", 0, 0, 0.3922], ["Si", "3a", 0, 0, 0.451], ["Si", "3a", 0, 0, 0.5098], ["Si", "3a", 0, 0, 0.5686], ["Si", "3a", 0, 0, 0.6275], ["Si", "3a", 0, 0, 0.6863], ["Si", "3a", 0, 0, 0.7647], ["Si", "3a", 0, 0, 0.804], ["Si", "3a", 0, 0, 0.8824], ["Si", "3a", 0, 0, 0.9216], ["C", "3a", 0, 0, 0.0147], ["C", "3a", 0, 0, 0.0539], ["C", "3a", 0, 0, 0.0932], ["C", "3a", 0, 0, 0.1716], ["C", "3a", 0, 0, 0.2108], ["C", "3a", 0, 0, 0.2892], ["C", "3a", 0, 0, 0.3285], ["C", "3a", 0, 0, 0.4069], ["C", "3a", 0, 0, 0.4658], ["C", "3a", 0, 0, 0.5246], ["C", "3a", 0, 0, 0.5834], ["C", "3a", 0, 0, 0.6422], ["C", "3a", 0, 0, 0.701], ["C", "3a", 0, 0, 0.7794], ["C", "3a", 0, 0, 0.8187], ["C", "3a", 0, 0, 0.8971], ["C", "3a", 0, 0, 0.9363]], "relaxed_in": "r²SCAN", "before_relaxation": {"source": "a calculated one from the Materials Project", "space_group": "R3m", "cell": {"a": 3.077, "c": 128.34}, "sites": [["Si", "3a", 0, 0, 0], ["Si", "3a", 0, 0, 0.0392], ["Si", "3a", 0, 0, 0.0784], ["Si", "3a", 0, 0, 0.1569], ["Si", "3a", 0, 0, 0.1961], ["Si", "3a", 0, 0, 0.2745], ["Si", "3a", 0, 0, 0.3137], ["Si", "3a", 0, 0, 0.3922], ["Si", "3a", 0, 0, 0.451], ["Si", "3a", 0, 0, 0.5098], ["Si", "3a", 0, 0, 0.5686], ["Si", "3a", 0, 0, 0.6275], ["Si", "3a", 0, 0, 0.6863], ["Si", "3a", 0, 0, 0.7647], ["Si", "3a", 0, 0, 0.8039], ["Si", "3a", 0, 0, 0.8824], ["Si", "3a", 0, 0, 0.9216], ["C", "3a", 0, 0, 0.0147], ["C", "3a", 0, 0, 0.0539], ["C", "3a", 0, 0, 0.0932], ["C", "3a", 0, 0, 0.1716], ["C", "3a", 0, 0, 0.2108], ["C", "3a", 0, 0, 0.2892], ["C", "3a", 0, 0, 0.3285], ["C", "3a", 0, 0, 0.4069], ["C", "3a", 0, 0, 0.4657], ["C", "3a", 0, 0, 0.5246], ["C", "3a", 0, 0, 0.5834], ["C", "3a", 0, 0, 0.6422], ["C", "3a", 0, 0, 0.701], ["C", "3a", 0, 0, 0.7794], ["C", "3a", 0, 0, 0.8186], ["C", "3a", 0, 0, 0.8971], ["C", "3a", 0, 0, 0.9363]]}}, "values": {"formation_energy_eV_per_atom": -0.3, "energy_above_hull_meV_per_atom": 0, "cohesive_energy_eV_per_atom": 6.44, "band_gap_eV": 2.36, "gap_is_direct": false, "least_direct_gap_eV": 3.52, "density_g_per_cm3": 3.22, "volume_Å3_per_atom": 10.33, "magnetic_order": "none", "dimensions_of_bonding": 3, "is_polar": true, "nearest_neighbours_Å": {"Si–C": 1.88}, "neighbours": {"Si1, Si2, Si3, Si4, Si5, Si6, Si7, Si8, Si9, Si10, Si11, Si12, Si13, Si14, Si15, Si16 and Si17": "4 C at 1.88 to 1.89 Å [SiC₄ tetrahedron]", "C1, C2, C3, C4, C5, C6, C7, C8, C9, C10, C11, C12, C13, C14, C15, C16 and C17": "4 Si at 1.88 to 1.89 Å"}, "shortest_distances_of_other_pairs_Å": {"Si–Si": 3.08}, "lowest_mixture_of_other_formulas": [{"formula": "C", "share_of_atoms": 0.5}, {"formula": "Si", "share_of_atoms": 0.5}], "energy_above_that_mixture_meV_per_atom": -300}, "measured": ["Measured on SiC (4H, P63mc): band gap 3.26 eV (below 5 K).", "Measured on SiC (α, P63mc): band gap 3.02 eV (indirect).", "Measured on SiC (α, P63mc): band gap 3.0 eV (300 K).", "Measured on SiC (zincblende, F-43m): cohesive energy 6.15 eV per atom.", "Measured on SiC (phase not stated): cohesive energy 6.15 eV per atom.", "Measured on SiC (phase not stated): cohesive energy 1185 kJ/mol.", "Measured: density 3.218 g/cm³ (51R, 300 K).", "Measured on SiC (phase not stated): formation enthalpy -65.3 kJ/mol (298 K).", "Measured on SiC (cubic, beta, F-43m): formation enthalpy -65.3 kJ/mol (298.15 K).", "Measured on SiC (phase not stated): formation enthalpy -65.3 kJ/mol (298 K, marked uncertain).", "Measured on SiC (cubic, F-43m): smallest direct gap 6.0 eV (300 K).", "Measured: volume 10.34 Å³/atom (51-layer polytype, diffraction)."], "notes_on_the_results": {"notes": ["One structure of this formula that might lie lower, SiC (a second form in space group R3m, with 98 atoms in its primitive cell), went uncalculated, so the energy above the hull may be too low.", "Another structure of this formula, a measured one (COD 9010158) in space group P6_3mc, is level with the crystal, and has nearly the same volume.", "No moments survive from a start with parallel spins.", "The band gap is indirect, from Γ to the zone-boundary point k = (0.5, 0, 0.5). The least direct gap lies at the zone-boundary point k = (0.5, 0, 0.5). Here k is in the reciprocal axes of the conventional cell."]}, "run_times": {"relaxation_and_ground_state": ["The learned potential PET-MAD, first guess at the structure, which DFT may not use (34 atoms): 18 s on 4 vCPUs (AMD EPYC).", "r²SCAN single point, 2 runs (34 atoms): 9 s (169 k-points) and 10 s (64 k-points, spin-polarised) on 16 vCPUs (AMD EPYC).", "r²SCAN relaxation (34 atoms, 64 k-points, 5 steps): 13 s on 16 vCPUs (AMD EPYC).", "r²SCAN single point with band energies, 2 runs (34 atoms, 64 k-points): 8 s (bands at 28 k-points) and 10 s (bands at 30 k-points) on 16 vCPUs (AMD EPYC).", "Together these used 15 vCPU-minutes."]}}